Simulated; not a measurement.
{"formula": "Ta2Ni3Se8", "space_group": "Pbam", "property": "band gap under pressure", "method": {"name": "r²SCAN, from cells of slightly less and more volume with the shape and atoms relaxed, at 0 K", "program": "dft", "known_error": "In our tests of r²SCAN on nine mostly stiff crystals without moments, the gap's dE/d ln V was on average 1.0 eV from the measured one and its dE/dP 7 meV per GPa, though a soft crystal's error per GPa can be many times that."}, "notes": ["The slopes leave out spin–orbit coupling, which can change them."], "caution": "Some of these results are doubtful; see the notes after them.", "structure": {"cell": {"a": 10.811, "b": 14.972, "c": 3.47}, "sites": [["Ni", "2a", 0, 0, 0], ["Ni", "4g", 0.1502, 0.2718, 0], ["Ta", "4h", 0.19, 0.8743, 0.5], ["Se", "4g", 0.0145, 0.8445, 0], ["Se", "4g", 0.2145, 0.0013, 0], ["Se", "4h", 0.075, 0.3638, 0.5], ["Se", "4h", 0.2308, 0.7081, 0.5]], "relaxed_in": "r²SCAN", "starting_structure": "a calculated one from the Materials Project"}, "values": {"gap_slope_with_pressure_meV_per_GPa": -60.9, "gap_slope_with_log_volume_eV": 1.68, "least_direct_gap_slope_with_log_volume_eV": 0.6, "hydrostatic_bulk_modulus_GPa": 27.7}, "ground_state": {"method": "r²SCAN", "program": "dft", "energy_above_hull_meV_per_atom": 0, "band_gap_eV": 0.55, "band_gap_with_spin_orbit_eV": 0.56, "magnetic_order": "none"}, "notes_on_the_results": {"notes": ["With 2% less and more volume (steps of 0.02 in ln V), and the shape and atoms relaxed, the pressure changes by +0.58 and −0.53 GPa, which is a bulk modulus of 27.7 GPa. Each 1% of volume changes a by 0.59%, b by 0.30% and c by 0.11%.", "The r²SCAN gap changes by −34 meV when squeezed and by +33 meV when stretched, so dE/d ln V is 1.68 eV and dE/dP is −60.9 meV per GPa.", "The least direct gap changes by −11 meV when squeezed and by +12 meV when stretched, so its dE/d ln V is 0.60 eV and its dE/dP is −21.5 meV per GPa.", "A slope of under 1 eV in the volume is within the method's error, so even its sign is unsure.", "The remaining notes are on the crystal's structure and ground state.", "At its size, the gap in r²SCAN is typically 20 to 40% too narrow, by our tests, and can be under half the real one."]}, "run_times": {"this_property": ["r²SCAN relaxation in a fixed cell, 6 runs (26 atoms, 72 k-points): from 32 s (3 steps) to 61 s (5 steps) on 16 vCPUs, summing to 4.5 min.", "r²SCAN single point with band energies, 3 runs (26 atoms): from 25 s (60 k-points, bands at 53 k-points) to 35 s (60 k-points, bands at 54 k-points) on 16 vCPUs (AMD EPYC), summing to 93 s.", "Together these used 97 vCPU-minutes."]}}